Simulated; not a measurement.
{"formula": "La5Ge6", "space_group": "Cmmm", "property": "magnetic moments under pressure", "method": {"name": "r²SCAN, from cells of slightly less and more volume with the shape and atoms relaxed, at 0 K", "program": "dft", "known_error": "In our tests of r²SCAN on three strongly magnetic metals, the net moment's fall with pressure was within 12% of the measured one in two of them, but three times too small in YFe₂, and in 29 crystals whose d ln m/d ln V was 1 or more, another meta-GGA found no magnetic order in half, and typically differed by a factor of two in the rest."}, "caution": "The crystal's structure or ground state is in some doubt; see the notes after the results.", "values": {"log_moment_slope_with_log_volume": -3.15, "hydrostatic_bulk_modulus_GPa": 67.4}, "structure": {"cell": {"a": 4.139, "b": 30.222, "c": 4.603}, "sites": [["La", "2a", 0, 0, 0], ["La", "4i", 0, 0.3874, 0], ["La", "4j", 0, 0.1974, 0.5], ["Ge", "4i", 0, 0.2784, 0], ["Ge", "4j", 0, 0.0938, 0.5], ["Ge", "4j", 0, 0.4587, 0.5]], "relaxed_in": "r²SCAN", "starting_structure": "a calculated one from the Alexandria database"}, "ground_state": {"method": "r²SCAN", "program": "dft", "energy_above_hull_meV_per_atom": 33, "magnetic_order": "ferromagnetic", "kind_of_order_is_decided_in_this_method": false}, "notes_on_the_results": {"notes": ["With 2% less and more volume (steps of 0.02 in ln V), and the shape and atoms relaxed, in the same magnetic order, the pressure changes by +1.41 and −1.29 GPa, which is a bulk modulus of 67.4 GPa. Each 1% of volume changes a by 0.37%, b by 0.35% and c by 0.28%.", "The integral of the spin density's size, which is 0.07 μB per atom, changes by +6.21% when squeezed and by −6.39% when stretched, so d ln m/d ln V is −3.15. The net moment changes by +0.040 and −0.040 μB per formula unit.", "The remaining notes are on the crystal's structure and ground state.", "The magnetic order is undecided, since the lowest states are too close to rank with confidence. DFT often gives a metal weak moments that the real one lacks, so this one's may not be real."]}, "run_times": {"this_property": ["r²SCAN relaxation in a fixed cell, 6 runs (11 atoms, 432 k-points, spin-polarised): from 43 s (2 steps) to 3.0 min (5 steps) on 16 vCPUs, summing to 8.4 min."]}}